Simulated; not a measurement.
{"formula": "Mn4(C2O4)(PO4)2·2H2O", "space_group": "P2_1/c", "property": "magnetic ordering temperature, exchange couplings and magnons", "method": {"name": "r²SCAN+U+rVV10 (U = 1.7 eV on Mn) fit to collinear orders' energies, with a classical Monte Carlo", "program": "The DFT code and UppASD 6.0.2", "known_error": "On oxides and fluorides with a U it was mostly too low, and came within a quarter of the measured ordering temperature for 7 of 9 in our first test but only 1 of 11 in a second, where it gave 0.1 to 2 times the measured one, and it was far too high for a ferromagnetic iodide."}, "notes": ["These values belong to the calculated collinear order, which may well not be the real one, and another order would have others.", "The couplings are from the energies of collinear orders, with the relaxed crystal held. 23 runs were made, in cells of up to 104 atoms. The k-meshes have 8 to 24 points.", "The model leaves out anisotropy, which can hold a collinear order against a small gain.", "The Curie–Weiss temperature is much rougher than an ordering temperature, and can have the wrong sign where couplings compete.", "A coupling's neighbours are the number of such pairs that an atom of its first site has, on average.", "With the same couplings, quantum spins S would have mean-field and Curie–Weiss temperatures (S + 1)/S times as large as these classical ones.", "With a U the couplings and magnons may still be too strong. Classical spins order too low, which can hide that in the temperature.", "An element's sites are numbered as they come in the structure.", "The remaining notes are on the crystal's structure and ground state.", "In our tests on oxides of divalent Mn or Ni, the gap in r²SCAN with a U was mostly too narrow, by up to 1.8 eV.", "r²SCAN+U+rVV10 can choose the wrong magnetic order, or give one to a crystal that really has none."], "caution": "Some of these results are doubtful; see the notes after them.", "values": {"neel_temperature_K": null, "mean_field_temperature_K": null, "curie_weiss_temperature_K": -27, "model_keeps_the_order": false, "magnon_bandwidth_meV": null, "mean_spins_with_what_they_induce_μB": {"Mn1": 5.0, "Mn2": 5.0}, "chief_couplings": [{"pair": "Mn1–Mn1", "distance_Å": 3.26, "neighbours": 1, "spins": "opposed", "J_meV": 0.54}, {"pair": "Mn1–Mn1", "distance_Å": 5.18, "neighbours": 2, "spins": "opposed", "J_meV": -0.34}, {"pair": "Mn1–Mn1", "distance_Å": 5.29, "neighbours": 1, "spins": "opposed", "J_meV": -1.26}, {"pair": "Mn1–Mn2", "distance_Å": 3.35, "neighbours": 1, "spins": "opposed", "J_meV": -0.76}, {"pair": "Mn1–Mn2", "distance_Å": 3.38, "neighbours": 1, "spins": "opposed", "J_meV": -2.97}, {"pair": "Mn1–Mn2", "distance_Å": 3.88, "neighbours": 1, "spins": "parallel", "J_meV": -0.49}, {"pair": "Mn1–Mn2", "distance_Å": 4.69, "neighbours": 1, "spins": "opposed", "J_meV": -0.35}, {"pair": "Mn1–Mn2", "distance_Å": 5.63, "neighbours": 1, "spins": "parallel", "J_meV": -0.25}, {"pair": "Mn1–Mn2", "distance_Å": 5.97, "neighbours": 1, "spins": "parallel", "J_meV": -0.34}, {"pair": "Mn2–Mn2", "distance_Å": 5.0, "neighbours": 1, "spins": "opposed", "J_meV": 0.63}, {"pair": "Mn2–Mn2", "distance_Å": 5.68, "neighbours": 1, "spins": "opposed", "J_meV": -2.5}, {"pair": "Mn2–Mn2", "distance_Å": 5.84, "neighbours": 2, "spins": "parallel", "J_meV": -0.19}]}, "structure": {"cell": {"a": 10.164, "b": 6.499, "c": 10.058, "beta": 116.35}, "sites": [["Mn", "4e", 0.1154, 0.1473, 0.4726], ["Mn", "4e", 0.2357, 0.522, 0.7319], ["H", "4e", 0.2589, 0.0288, 0.7706], ["H", "4e", 0.3754, 0.1187, 0.7233], ["C", "4e", 0.4585, 0.0459, 0.5417], ["P", "4e", 0.1038, 0.6515, 0.3946], ["O", "4e", 0.0436, 0.0967, 0.2383], ["O", "4e", 0.0794, 0.673, 0.9857], ["O", "4e", 0.1595, 0.0341, 0.0026], ["O", "4e", 0.216, 0.7034, 0.3371], ["O", "4e", 0.2774, 0.1435, 0.7164], ["O", "4e", 0.3276, 0.0946, 0.4626], ["O", "4e", 0.473, 0.5645, 0.8199]], "relaxed_in": "r²SCAN+U+rVV10 (U = 1.7 eV on Mn)", "starting_structure": "a measured one from the Crystallography Open Database"}, "ground_state": {"method": "r²SCAN+U+rVV10", "program": "dft", "energy_above_hull_meV_per_atom": 39, "magnetic_order": "antiferromagnetic"}, "notes_on_the_results": {"notes": ["They are fitted to E = −Σ J e·e over pairs of unit vectors, so a positive J favours parallel spins. There are 16 couplings, out to 6.1 Å, which take in those of longer bonds. Of the couplings, 4 are too small to tell from none, and taken as none. The fit has no separate term for one bond within that reach, at 6.15 Å, so its coupling is either missing or taken in by others. The fit misses the energies by 0.12 meV per spin, where those energies span 5.8 meV per spin. So large a misfit could hide weak couplings that matter, so the results are rough.", "All of one atom's couplings add up to: Mn1 +4.39, Mn2 +4.50 meV. In such a sum each counts as positive where it favours this order. In the model, parallel spins lie 5.7 meV per spin above this order, with the structure held.", "Cooled in UppASD, the model ends in a spiral or canted state, 0.48 meV per spin below this order. That gain is 17.8% of the cooled state's energy. In that state the Mn1–Mn2 pairs at 3.88 Å that are parallel in this order have a mean cosine of −0.66, and the Mn1–Mn1 pairs at 5.29 Å that are opposed in this order have a mean cosine of +0.54.", "In a classical Monte Carlo (UppASD) the cooled state orders at 7.2 K, against 22 K in mean field. Since that state isn't the collinear order that was calculated, neither of its temperatures is given as a value."]}, "run_times": {"this_property": ["r²SCAN+U+rVV10 single point, 23 runs (spin-polarised): from 19 s (52 atoms, 24 k-points) to 68 s (104 atoms, 12 k-points) on 16 vCPUs (AMD EPYC), summing to 14 min.", "UppASD, classical Heisenberg Monte Carlo temperature scan with the model's ground state (8 spins and 40 couplings per cell, supercells of some thousands of spins): 23 s on 16 vCPUs (AMD EPYC).", "Together these used 3.8 vCPU-hours."]}}